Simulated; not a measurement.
{"formula": "K2SnCl6", "space_group": "P4/mnc", "property": "band gap under pressure", "method": {"name": "r²SCAN+rVV10, from cells of slightly less and more volume with the shape and atoms relaxed, at 0 K", "program": "dft", "known_error": "In our tests of r²SCAN on nine mostly stiff crystals without moments, the gap's dE/d ln V was on average 1.0 eV from the measured one and its dE/dP 7 meV per GPa, though a soft crystal's error per GPa can be many times that."}, "notes": ["The slopes leave out spin–orbit coupling, which can change them.", "The remaining notes are on the crystal's structure and ground state.", "The gap of a halide in r²SCAN+rVV10 is typically 25 to 35% too narrow, by our tests."], "caution": "Some of these results are doubtful; see the notes after them.", "values": {"gap_slope_with_pressure_meV_per_GPa": -45.4, "gap_slope_with_log_volume_eV": 0.85, "least_direct_gap_slope_with_log_volume_eV": 0.85, "hydrostatic_bulk_modulus_GPa": 18.6}, "measured": ["Measured on K2SnCl6 (Fm-3m): bulk modulus 14.3 GPa."], "structure": {"cell": {"a": 6.876, "c": 10.22}, "sites": [["K", "4d", 0, 0.5, 0.25], ["Sn", "2a", 0, 0, 0], ["Cl", "4e", 0, 0, 0.24], ["Cl", "8h", 0.2028, 0.2907, 0]], "relaxed_in": "r²SCAN+rVV10", "starting_structure": "a measured one from the Crystallography Open Database"}, "ground_state": {"method": "r²SCAN+rVV10", "program": "dft", "energy_above_hull_meV_per_atom": 0, "band_gap_eV": 3.16, "band_gap_with_spin_orbit_eV": 3.15, "magnetic_order": "none"}, "notes_on_the_results": {"notes": ["With 2% less and more volume (steps of 0.02 in ln V), and the shape and atoms relaxed, the pressure changes by +0.40 and −0.35 GPa, which is a bulk modulus of 18.6 GPa. Each 1% of volume changes a by 0.36% and c by 0.29%.", "The r²SCAN+rVV10 gap changes by −17 meV when squeezed and by +17 meV when stretched, so dE/d ln V is 0.85 eV and dE/dP is −45.4 meV per GPa.", "The gap stays direct, so the least direct gap has nearly the same slope.", "Its elastic constants didn't settle whether the structure is mechanically stable, and these results are for it with its symmetry kept.", "A slope of under 1 eV in the volume is within the method's error, so even its sign is unsure."]}, "run_times": {"this_property": ["r²SCAN+rVV10 relaxation in a fixed cell, 7 runs (18 atoms, 96 k-points): from 10 s (1 step) to 22 s (3 steps) on 16 vCPUs, summing to 2.0 min.", "r²SCAN+rVV10 single point with band energies, 3 runs (18 atoms, 36 k-points, bands at 21 k-points): 10 to 12 s each on 16 vCPUs (AMD EPYC), summing to 33 s.", "Together these used 42 vCPU-minutes."]}}